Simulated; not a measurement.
{"formula": "Zr3Cu", "space_group": "P4/mmm", "property": "lattice thermal conductivity", "of": {"temperature_K": 600}, "method": {"name": "the phonons' Boltzmann equation with three-phonon, four-phonon and isotope scattering but none by electrons, and wave-like tunnelling between branches, on forces from r²SCAN", "program": "The DFT code, phono3py 4.13 and FourPhonon 1.3, with our own scripts for the force constants", "known_error": "In our tests near 300 K, some in PBEsol, crystals that were too anharmonic for this method or had imaginary modes came out at 0.3 to 4 times the measured value."}, "notes": ["Its metals are perfectly ordered here, and a real alloy of them may not be. The conductivity is the ordered model's. Scattering by disorder is left out, so the disordered alloy's may be several times lower, above all where it mixes unlike masses.", "In r²SCAN the crystal has no gap, or one of under 0.1 eV. Heat that electrons carry, which is most of a good metal's, is left out, and so is their scattering of phonons. In our test, InAs, InSb and black phosphorus, whose calculated gaps are under 0.1 eV, came within 13% of their measured conductivities. Cu, TiC and θ-TaN came within 15% of the lattice's part in published calculations that have that scattering, but W was 4 times as high. Al was about 2 to 3.5 times as high as published even without it.", "The supercells' electrons are smeared by 0.2 eV, which weakens any anomaly that comes from the Fermi surface.", "Wavevectors q are in the reciprocal axes of the conventional cell."], "caution": "Some of these results are doubtful; see the notes after them.", "values": {"conductivity_W_per_m_K": null}, "structure": {"cell": {"a": 3.191, "c": 7.957}, "sites": [["Zr", "1a", 0, 0, 0], ["Zr", "2h", 0.5, 0.5, 0.281], ["Cu", "1b", 0, 0, 0.5]], "relaxed_in": "r²SCAN", "starting_structure": "a calculated one from the Alexandria database"}, "ground_state": {"method": "r²SCAN", "program": "dft", "energy_above_hull_meV_per_atom": 25, "magnetic_order": "none"}, "notes_on_the_results": {"notes": ["The conductivity isn't settled, since at 600 K the calculated widths of its phonons are on average 9.8% of their frequencies, and we trust this perturbation theory only up to 8%. The fitted force constants give no imaginary phonon.", "The solution itself came to 1.74 W/(m K), as a mean over directions. That and the figures below may be far off, and count as no values. In our tests, crystals that were too anharmonic mostly came out at 0.4 to 0.9 times their measured conductivities, but CuI at 4 times. The force constants were fitted to the forces in 96 randomly displaced supercells, without the long-range forces of Born charges, which need a gap.", "By direction, the solution came to 1.88 W/(m K) in the plane of a and b, and 1.46 along c.", "The heat capacity is 2.03 MJ/(m³ K). In displacements as large as classical thermal motion's, the cubic forces are 22% of the harmonic ones. The strongest bonds set that figure, which says little of a loosely held atom. Over all the modes, most of which carry little heat, the phonons' widths are on average 9.8% of their frequencies. Four-phonon collisions make 17% of the scattering of those that carry the heat.", "Half of the heat is carried by phonons below 80 cm⁻¹, and nine tenths below 159, in a spectrum that reaches 203. Half is carried by free paths of over 2.1 nm, in modes that hold 6.2% of the heat capacity. Half is carried by phonons that are faster than 2.4 km/s, and half by those that live longer than 0.95 ps. These medians follow whichever modes still carry the heat, so more scattering can raise them.", "By frequency, in steps of 20 cm⁻¹ from zero, the shares of the heat are 9, 16, 13, 13, 12, 10, 9, 8 and 7%, with 3% above 180. By branch, counted from the lowest at each wavevector, the first 6 carry 13, 13, 27, 9, 9 and 8%, and the other 6 together 21%.", "These are the 8 modes with the largest shares of the heat on this mesh of 3,969 wavevectors, each with its number of equivalent wavevectors, its frequency, speed and lifetime, and their joint share: branch 3 at q = (1/21, 0, 0), ×4, 24 cm⁻¹, 4.7 km/s, 32 ps, 5.1%; branch 3 at q = (0, 0, 1/9), ×2, 20 cm⁻¹, 4.2 km/s, 50 ps, 2.9%; branch 3 at q = (1/21, 1/21, 0), ×4, 33 cm⁻¹, 4.6 km/s, 11 ps, 1.4%; branch 1 at q = (1/21, 0, 1/9), ×8, 13 cm⁻¹, 1.9 km/s, 30 ps, 1.3%; branch 3 at q = (1/21, 0, 1/9), ×8, 34 cm⁻¹, 5.0 km/s, 4.0 ps, 1.1%; branch 3 at q = (2/21, 1/21, 0), ×8, 52 cm⁻¹, 4.4 km/s, 5.3 ps, 1.0%; branch 3 at q = (2/21, 0, 0), ×4, 47 cm⁻¹, 4.5 km/s, 10 ps, 0.9%; branch 3 at q = (2/21, 1/21, 1/9), ×16, 58 cm⁻¹, 4.5 km/s, 2.6 ps, 0.9%. The modes nearest Γ also stand for the longer waves that the mesh misses, so their shares, and those of the lowest frequencies, depend on the mesh. The four-phonon rates are sampled at random, so the lifetime and share of a mode that is scattered mostly that way can be far off.", "It would be 20% higher without four-phonon scattering, the same with one isotope of each element, and 1% lower by relaxation times, which treat every collision as resisting the flow. Tunnelling between modes gives 18% of it, or 0.32 W/(m K), which is left out of the shares of the heat above. Tunnelling isn't calculated again for any figure in grains, with one isotope or without four-phonon scattering. Our own correction for the longest sound waves, which phono3py's mesh samples poorly, gives 6% of the conductivity. In grains of 100 nm, whose walls scatter every phonon, it is 1.57 W/(m K), or 90% as much.", "At 600 K its phonons are strongly damped. Heat then also shifts their frequencies, which is left out, and can change the value by a third or more.", "A separate calculation of its harmonic spectrum, by frozen waves, found no imaginary mode at its own wavevectors."]}, "run_times": {"this_property": ["Drawing of randomly displaced supercells: 1 s on 4 vCPUs (Intel Xeon).", "r²SCAN single point, 88 runs: from 24 s (20 atoms, 48 k-points) to 2.8 min (32 atoms, 80 k-points) on 16 vCPUs, summing to 84 min.", "r²SCAN single point, 12 runs (16 atoms): from 48 s to 1.9 min (both of those: 48 k-points) on 4 vCPUs (Intel Xeon), summing to 16 min.", "phono3py and FourPhonon, phonon Boltzmann transport with three-phonon scattering and randomly sampled four-phonon processes, after a fit of force constants to given forces (4 atoms, 3,969 three-phonon q-points): 3.0 min on 16 vCPUs (AMD EPYC).", "Together these used 24 vCPU-hours."]}}